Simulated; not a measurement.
{"material": "amorphous SiO₂/largely crystalline HfO₂ with an oxide layer of Cs, at 3.6×10¹⁴ cations/cm²", "family": "thinner and thicker dipole layers between amorphous silica and largely crystalline hafnia", "design": {"dopant": "Cs", "codopant": null, "share": 50, "cations": 4}, "added_cations_1e14_per_cm2": {"Cs": 3.63}, "method": "Learned potentials made this structure. NEP89 quenched the two films, and PET-MAD relaxed them, and then, with every mass set to 25 u, melted the middle of the stack at 5000 K, held it at 3200 K for 4.5 ps, cooled it to 1400 K in 9 ps and then to 100 K, and relaxed it. r²SCAN at 500 eV (PAW, Γ point, dipole correction) then relaxed it for up to 12 steps, towards 0.12 eV/Å. Atoms tagged 0 stayed where the potentials put them, and those tagged 2 moved as one body. The undoped stacks' and crystalline oxides' values were calculated beforehand in the DFT code, with the same PAW files. A threshold shift is the vacuum step of a blank, which is the same stack with a layer of HfO₂, less this stack's. The blank's layer has as many cations as this one. What HSE06 adds to the blank is taken from a blank with eight. No cell was tested for whether bonds still join the silica to the hafnia.", "check_against_measurements": "At this dose the method failed its check. With La, Al and Y, mean shifts from the blank were 0.165 V off, where predicting no shift gives 0.166, though the three came out in the measured order. From the stack with no layer, which wasn't the check's zero, they were 0.05 V off. The measured values were interpolated or scaled from other doses, and the other elements and quantities are unchecked at this one. No measured shift was compared for Cs.", "limits": "There is no silicon channel, gate metal or fixed charge, and the layer was put at the interface by hand. The potentials have no explicit long-range electrostatics. PET-MAD's energies favour large dipoles more than r²SCAN's do, so it probably exaggerates differences between layers. The slab's free faces can set its gap. The melt's height is fixed by an assumed volume for each oxide, which the added thickness mostly repeats.", "note": "This is one small glass. Its step scatters from glass to glass by 0.6 to 1.2 V, depending on the layer, so only the mean of many is a prediction. A state's shares are as the DFT code divides it among the atoms, and another division would give other shares.", "zero_of_the_shifts": "The blank only adds HfO₂ to HfO₂, which should shift nothing, yet its vacuum step lies 0.21 ± 0.05 V from that of the stack with no layer, for an unknown cause. So the zero of these shifts is unsure by about that much, and those from the blank were mostly more negative than the measured ones.", "threshold_shift_of_all_cells_V": {"mean": -1.535, "standard_error": 0.116, "cells": 126, "mean_from_the_stack_with_no_layer": -1.317}, "r2SCAN": {"vacuum_step_hafnia_less_silica_eV": 0.543, "slab_gap_eV": 3.328, "highest_filled_state_shares": {"O": 0.93, "Si": 0.02, "Hf": 0.01, "Cs": 0.04}, "lowest_empty_state_shares": {"O": 0.67, "Si": 0.28, "Hf": 0.01, "Cs": 0.04}, "threshold_shift_V": -2.418, "largest_force_left_eV_per_angstrom": 0.101, "dopants": {"Cs": {"effective_coordination_number": 6.91, "oxygen_bond_angstrom": 3.2, "share_of_its_oxygens_on_Si": 0.74, "share_of_its_oxygens_on_Hf": 0.39}}, "Si_O_Si_bridges": 45, "oxygens_on_one_Si": 6, "O_O_bonds": 0}, "structure_from_the_learned_potentials": {"cell_angstrom": [10.5, 10.5, 29.0], "elements": "O Si Si Si O O O Si O O O Si Si O Si O Si Si Si O Si O O Si O O O Si Si O O O O O Si O O Si O O Si O O O O Si O O Si O O O O Si O Si O O O Si Si O O Si O O O O O O O O Hf O O Hf O O O O Hf O O Hf Hf O Hf O O O Hf O Hf O O O O O Hf O Hf O O O Hf O O Hf O O Hf Hf O O Hf O O O O Hf Hf O O O O Hf O Hf O O Hf O O O Hf O O O Hf O Hf O O Hf Cs O Cs Cs Cs O", "tags": "111000111110010001101110010110011100010110000011001010110000011100100001212122111212211222111112212121112212111121222211221111222212112222221121111111", "positions_angstrom": [[2.727, 4.317, 12.251], [4.061, 4.473, 11.3], [5.226, 6.703, 9.814], [1.159, 3.825, 6.208], [6.919, 7.622, 6.224], [6.469, 1.469, 6.445], [9.984, 4.191, 10.11], [9.238, 3.758, 11.482], [9.954, 0.732, 13.063], [9.344, 7.013, 14.826], [3.891, 10.418, 11.526], [8.874, 3.632, 6.534], [10.361, 4.846, 8.709], [1.521, 2.531, 13.99], [3.841, 4.795, 6.012], [1.033, 4.197, 7.795], [7.846, 0.888, 7.123], [7.506, 9.808, 9.603], [4.501, 9.659, 10.222], [4.77, 3.497, 5.613], [6.656, 5.594, 12.165], [10.186, 1.015, 10.335], [1.898, 0.04, 13.452], [8.081, 8.376, 7.108], [1.217, 0.791, 8.445], [0.083, 3.76, 12.408], [1.856, 8.238, 7.626], [2.365, 0.322, 11.913], [0.624, 10.428, 9.634], [8.982, 2.022, 6.827], [10.392, 9.069, 9.077], [5.401, 4.478, 12.193], [4.585, 8.077, 10.355], [6.611, 6.505, 13.414], [2.26, 1.358, 7.342], [3.602, 4.779, 7.611], [3.718, 9.927, 8.835], [9.209, 0.861, 11.598], [2.317, 4.683, 5.42], [8.332, 10.03, 11.065], [1.602, 3.162, 12.514], [7.567, 8.204, 8.667], [1.594, 2.268, 6.193], [10.159, 4.002, 5.582], [4.715, 6.122, 5.69], [6.066, 3.047, 6.496], [3.982, 5.772, 10.329], [6.022, 10.109, 10.092], [0.318, 7.854, 8.101], [0.245, 6.421, 8.875], [1.544, 9.873, 10.854], [8.157, 9.908, 6.566], [8.472, 2.314, 11.585], [4.162, 3.597, 8.553], [8.139, 4.806, 11.997], [10.383, 6.976, 16.0], [7.372, 3.883, 5.972], [3.384, 2.216, 8.154], [7.768, 0.681, 8.708], [3.17, 9.232, 7.459], [5.41, 7.195, 6.7], [4.098, 3.355, 10.151], [6.539, 6.293, 10.658], [0.78, 1.063, 14.19], [5.585, 6.609, 8.215], [2.811, 0.039, 6.566], [2.025, 1.888, 11.57], [9.612, 7.793, 6.98], [8.996, 4.578, 7.856], [4.389, 8.449, 6.768], [5.712, 3.369, 8.068], [0.771, 8.338, 16.119], [4.252, 10.458, 23.152], [1.803, 6.919, 18.121], [5.724, 10.459, 21.767], [3.197, 10.476, 19.437], [2.959, 8.715, 23.524], [8.244, 6.957, 21.572], [9.858, 10.397, 17.856], [7.1, 8.704, 19.922], [0.542, 1.629, 17.979], [8.248, 3.458, 21.574], [9.633, 8.633, 19.602], [4.252, 3.458, 23.154], [6.836, 5.211, 22.058], [4.375, 8.706, 19.756], [0.669, 5.074, 18.092], [5.719, 6.959, 21.765], [0.153, 1.708, 23.575], [0.152, 8.71, 23.577], [5.804, 1.713, 18.372], [1.865, 5.111, 19.89], [8.554, 3.436, 19.377], [7.108, 1.714, 19.909], [9.88, 3.392, 17.75], [2.999, 10.459, 21.566], [5.4, 8.707, 23.58], [1.876, 8.766, 19.897], [9.504, 3.458, 23.155], [1.886, 3.4, 17.87], [1.586, 5.213, 22.053], [0.702, 5.556, 16.093], [7.12, 3.477, 17.937], [1.827, 1.698, 19.823], [1.589, 1.71, 22.051], [0.468, 6.962, 21.762], [4.62, 6.953, 17.879], [6.839, 1.708, 22.06], [9.639, 1.685, 19.562], [7.113, 10.442, 17.96], [5.796, 8.711, 18.384], [8.516, 6.944, 19.381], [5.724, 3.459, 21.768], [7.108, 5.208, 19.921], [1.588, 8.711, 22.05], [0.473, 10.46, 21.761], [0.151, 5.21, 23.577], [5.397, 5.21, 23.58], [9.63, 5.217, 19.519], [3.184, 3.43, 19.426], [9.502, 6.959, 23.154], [8.25, 10.452, 21.574], [4.375, 5.2, 19.755], [0.319, 1.056, 15.692], [4.379, 1.713, 19.763], [8.538, 10.423, 19.42], [2.997, 3.461, 21.57], [9.507, 10.456, 23.154], [8.21, 5.211, 23.528], [8.213, 1.711, 23.529], [0.669, 8.767, 18.129], [2.957, 5.215, 23.524], [4.672, 10.469, 17.918], [4.67, 3.46, 17.907], [6.838, 8.709, 22.058], [2.992, 6.968, 21.568], [0.472, 3.461, 21.762], [2.96, 1.712, 23.523], [4.249, 6.961, 23.153], [5.401, 1.708, 23.58], [3.217, 6.947, 19.477], [1.891, 10.456, 17.906], [8.21, 8.708, 23.53], [5.809, 5.205, 18.386], [8.295, 9.631, 15.301], [9.756, 6.977, 17.607], [3.481, 6.491, 15.032], [9.866, 7.412, 12.115], [8.464, 4.246, 15.152], [7.06, 6.965, 17.968]]}, "structure_after_r2SCAN": {"cell_angstrom": [10.5, 10.5, 29.0], "elements": "O Si Si Si O O O Si O O O Si Si O Si O Si Si Si O Si O O Si O O O Si Si O O O O O Si O O Si O O Si O O O O Si O O Si O O O O Si O Si O O O Si Si O O Si O O O O O O O O Hf O O Hf O O O O Hf O O Hf Hf O Hf O O O Hf O Hf O O O O O Hf O Hf O O O Hf O O Hf O O Hf Hf O O Hf O O O O Hf Hf O O O O Hf O Hf O O Hf O O O Hf O O O Hf O Hf O O Hf Cs O Cs Cs Cs O", "tags": "111000111110010001101110010110011100010110000011001010110000011100100001212122111212211222111112212121112212111121222211221111222212112222221121111111", "positions_angstrom": [[2.839, 4.118, 12.337], [4.146, 4.403, 11.36], [5.246, 6.637, 9.821], [1.159, 3.825, 6.208], [6.919, 7.622, 6.224], [6.469, 1.469, 6.445], [10.034, 4.158, 10.105], [9.321, 3.703, 11.498], [9.976, 0.502, 13.021], [9.371, 5.825, 14.519], [3.992, 10.336, 11.51], [8.874, 3.632, 6.534], [10.361, 4.846, 8.709], [1.494, 2.19, 13.954], [3.841, 4.795, 6.012], [1.033, 4.197, 7.795], [7.846, 0.888, 7.123], [7.534, 9.781, 9.582], [4.553, 9.604, 10.18], [4.77, 3.497, 5.613], [6.774, 5.593, 12.113], [10.244, 0.97, 10.365], [1.962, -0.253, 13.296], [8.081, 8.376, 7.108], [1.217, 0.791, 8.445], [0.202, 3.643, 12.37], [1.856, 8.238, 7.626], [2.456, 0.192, 11.824], [0.654, 10.4, 9.62], [8.982, 2.022, 6.827], [10.392, 9.069, 9.077], [5.506, 4.465, 12.223], [4.62, 8.028, 10.316], [6.69, 6.677, 13.214], [2.26, 1.358, 7.342], [3.602, 4.779, 7.611], [3.718, 9.927, 8.835], [9.234, 0.766, 11.589], [2.317, 4.683, 5.42], [8.359, 9.971, 11.022], [1.672, 2.972, 12.555], [7.567, 8.204, 8.667], [1.594, 2.268, 6.193], [10.159, 4.002, 5.582], [4.715, 6.122, 5.69], [6.066, 3.047, 6.496], [4.002, 5.734, 10.42], [6.05, 10.083, 10.041], [0.318, 7.854, 8.101], [0.245, 6.421, 8.875], [1.653, 9.787, 10.729], [8.157, 9.908, 6.566], [8.556, 2.251, 11.633], [4.162, 3.597, 8.553], [8.226, 4.768, 11.967], [10.44, 5.804, 15.671], [7.372, 3.883, 5.972], [3.384, 2.216, 8.154], [7.768, 0.681, 8.708], [3.17, 9.232, 7.459], [5.41, 7.195, 6.7], [4.162, 3.342, 10.15], [6.588, 6.166, 10.559], [0.835, 0.682, 14.078], [5.585, 6.609, 8.215], [2.811, 0.039, 6.566], [2.125, 1.762, 11.541], [9.612, 7.793, 6.98], [8.996, 4.578, 7.856], [4.389, 8.449, 6.768], [5.712, 3.369, 8.068], [0.832, 7.182, 15.709], [4.44, 9.248, 22.798], [1.979, 5.756, 17.72], [5.913, 9.249, 21.414], [3.365, 9.265, 19.076], [3.148, 7.505, 23.171], [8.433, 5.747, 21.219], [10.02, 9.229, 17.5], [7.285, 7.499, 19.568], [0.708, 0.483, 17.704], [8.436, 2.248, 21.22], [9.813, 7.452, 19.259], [4.441, 2.248, 22.801], [7.025, 4.001, 21.705], [4.55, 7.499, 19.411], [0.835, 3.898, 17.75], [5.908, 5.749, 21.411], [0.342, 0.498, 23.222], [0.341, 7.5, 23.224], [5.971, 0.499, 18.03], [2.049, 3.943, 19.521], [8.712, 2.262, 19.049], [7.284, 0.505, 19.551], [10.034, 2.247, 17.457], [3.187, 9.249, 21.213], [5.588, 7.497, 23.227], [2.046, 7.559, 19.526], [9.692, 2.248, 22.802], [2.048, 2.228, 17.54], [1.774, 4.003, 21.7], [0.783, 4.402, 15.743], [7.282, 2.267, 17.588], [2.018, 0.499, 19.478], [1.778, 0.5, 21.698], [0.657, 5.752, 21.409], [4.778, 5.753, 17.534], [7.028, 0.498, 21.707], [9.801, 0.504, 19.245], [7.271, 9.234, 17.611], [5.966, 7.5, 18.05], [8.677, 5.759, 19.05], [5.912, 2.249, 21.414], [7.288, 3.993, 19.564], [1.777, 7.501, 21.697], [0.662, 9.25, 21.408], [0.339, 4.0, 23.224], [5.586, 4.0, 23.227], [9.812, 4.059, 19.183], [3.366, 2.23, 19.077], [9.69, 5.749, 22.801], [8.439, 9.242, 21.221], [4.55, 4.0, 19.408], [0.463, 0.345, 15.545], [4.554, 0.495, 19.405], [8.707, 9.24, 19.069], [3.185, 2.251, 21.217], [9.695, 9.246, 22.8], [8.399, 4.001, 23.175], [8.402, 0.501, 23.176], [0.806, 7.597, 17.784], [3.145, 4.005, 23.17], [4.827, 9.242, 17.551], [4.832, 2.248, 17.565], [7.026, 7.499, 21.704], [3.181, 5.758, 21.215], [0.66, 2.251, 21.409], [3.149, 0.502, 23.17], [4.438, 5.751, 22.799], [5.589, 0.498, 23.227], [3.372, 5.748, 19.119], [2.047, 9.263, 17.547], [8.399, 7.498, 23.177], [5.967, 3.997, 18.046], [8.284, 8.516, 14.938], [9.893, 5.836, 17.276], [3.492, 6.123, 14.949], [10.533, 7.111, 12.309], [8.568, 3.046, 14.991], [7.221, 5.747, 17.626]]}, "run_times": ["melt and quench of 2 cells with the learned potential PET-MAD, 64 runs (150 atoms): 2,106 to 4,467 s each on 4 vCPUs (AMD EPYC, Intel Xeon).", "r²SCAN relaxation, 127 runs (150 atoms): 109 to 1,030 s each on 16 vCPUs (AMD EPYC, Intel Xeon).", "HSE06 single point, 4 runs (150 atoms): 405 to 669 s each on 16 vCPUs (AMD EPYC, Intel Xeon)."]}